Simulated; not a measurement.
{"formula": "MgSn2Se4", "space_group": "C2", "property": "band gap under pressure", "method": {"name": "r²SCAN+rVV10, from cells of slightly less and more volume with the shape and atoms relaxed, at 0 K", "program": "dft", "known_error": "In our tests of r²SCAN on nine mostly stiff crystals without moments, the gap's dE/d ln V was on average 1.0 eV from the measured one and its dE/dP 7 meV per GPa, though a soft crystal's error per GPa can be many times that."}, "notes": ["The slopes leave out spin–orbit coupling, which can change them."], "caution": "The crystal's structure or ground state is in some doubt; see the notes after the results.", "structure": {"cell": {"a": 8.524, "b": 9.192, "c": 6.537, "beta": 126.54}, "sites": [["Mg", "2a", 0, 0, 0], ["Sn", "2a", 0, 0.444, 0], ["Sn", "2b", 0, 0.7532, 0.5], ["Se", "4c", 0.223, 0.6526, 0.9591], ["Se", "4c", 0.2285, 0.8954, 0.4506]], "relaxed_in": "r²SCAN+rVV10", "starting_structure": "a calculated one from the Alexandria database"}, "values": {"gap_slope_with_pressure_meV_per_GPa": -546, "gap_slope_with_log_volume_eV": 9.56, "least_direct_gap_slope_with_log_volume_eV": 3.84, "hydrostatic_bulk_modulus_GPa": 17.5}, "ground_state": {"method": "r²SCAN+rVV10", "program": "dft", "energy_above_hull_meV_per_atom": 130, "band_gap_eV": 0.86, "band_gap_with_spin_orbit_eV": 0.84, "magnetic_order": "none"}, "notes_on_the_results": {"notes": ["With 2% less and more volume (steps of 0.02 in ln V), and the shape and atoms relaxed, the pressure changes by +0.36 and −0.34 GPa, which is a bulk modulus of 17.5 GPa. Each 1% of volume changes a by 0.25%, b by 0.85% and c by −0.11%, and the angles too.", "The r²SCAN+rVV10 gap changes by −201 meV when squeezed and by +182 meV when stretched, so dE/d ln V is 9.56 eV and dE/dP is −546.2 meV per GPa.", "The least direct gap changes by −75 meV when squeezed and by +79 meV when stretched, so its dE/d ln V is 3.84 eV and its dE/dP is −219.5 meV per GPa.", "The remaining notes are on the crystal's structure and ground state.", "At its size, the gap in r²SCAN+rVV10 is typically 20 to 40% too narrow, by our tests, and can be under half the real one."]}, "run_times": {"this_property": ["r²SCAN+rVV10 relaxation in a fixed cell, 9 runs (7 atoms, 192 k-points): from 14 s (3 steps) to 46 s (7 steps) on 16 vCPUs, summing to 3.9 min.", "r²SCAN+rVV10 single point with band energies (7 atoms, 5×5×5 k-mesh, bands at 75 k-points): 12 s on 16 vCPUs (Intel Xeon).", "r²SCAN+rVV10 single point with band energies, 2 runs (7 atoms): 11 s (48 k-points, bands at 60 k-points) and 14 s (5×5×5 k-mesh, bands at 61 k-points) on 4 vCPUs (AMD EPYC).", "Together these used 66 vCPU-minutes."]}}